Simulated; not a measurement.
{"formula": "YZr2Si2", "space_group": "P4/mbm", "property": "orbital make-up of the electronic states", "method": {"name": "r²SCAN, with Löwdin's projections of the states", "program": "our DFT code", "known_error": "In our tests on 61 crystals, our DFT code and VASP agreed within 0.05 eV on a centre and 1 point on a share nine times in ten, but another choice of orbitals often changes a share by 10 to 60% of itself, and typically moves a centre by 0.1 eV, or by 0.3 for an early metal's d and 0.7 for a metal's p."}, "notes": ["Our DFT code projects the states on free atoms' orbitals, made orthogonal by Löwdin's method, and our own script averages over energy, so counts and shares are approximate.", "A shell's centre is the mean energy of the middle 80% of its filled states, over all its element's atoms, and its marks are the means around their 10% and 90% points. Its count includes its share of the bonds, so a formally empty shell has one too.", "Energies are from the Fermi level, and states are counted down to −17 eV. A shell may have gaps between its marks, so its centre is a mean and needn't be a level. Weight in a distant band can pull a mark far out, and the centre too.", "Densities of states are of both spins, and are converged to about 5%, except beside narrow peaks and in dips. Those at the Fermi level are averaged over about 0.1 eV, so beside a steep edge they take in its tail.", "The rest of the states lies in shells that aren't named, such as most elements' outer s, or in no orbital, as between the atoms. Most metals' empty p shells aren't projected on, so their neighbours' counts and shares take in part of that weight.", "The d shell of Y is wide enough to take in part of the neighbours' states, so its weight in the filled states and at the Fermi level can be too high."], "values": {"filled_shells": {"Y 4d": {"electrons_per_atom": 2.2, "centre_eV": -1.62, "lower_mark_eV": -5.5, "upper_mark_eV": -0.2}, "Zr 4d": {"electrons_per_atom": 3.2, "centre_eV": -1.71, "lower_mark_eV": -5.3, "upper_mark_eV": -0.3}, "Si 3p": {"electrons_per_atom": 3.0, "centre_eV": -2.78, "lower_mark_eV": -5.3, "upper_mark_eV": -1.1}}, "states_at_the_fermi_level_per_eV_per_atom": 0.86, "mean_states_per_eV_per_atom_in_ranges_from_the_fermi_level": {"−1.5 to 0 eV": 0.77, "−0.3 to 0 eV": 0.71, "0 to 0.3 eV": 0.85, "0 to 1.5 eV": 0.43}, "shares_at_the_fermi_level_percent": {"Zr 4d": 54, "Y 4d": 28, "Si 3p": 9, "the rest": 10}, "states_at_the_fermi_level_per_eV_per_atom_of_its_element": {"Y 4d": 1.18, "Zr 4d": 1.15, "Si 3p": 0.2}}, "structure": {"cell": {"a": 7.341, "c": 3.71}, "sites": [["Y", "2a", 0, 0, 0], ["Zr", "4h", 0.1705, 0.6705, 0.5], ["Si", "4g", 0.3811, 0.8811, 0]], "relaxed_in": "r²SCAN", "starting_structure": "a calculated one from the Alexandria database"}, "ground_state": {"method": "r²SCAN", "program": "our DFT code", "energy_above_hull_meV_per_atom": 120, "magnetic_order": "none"}, "notes_on_the_results": {"notes": ["Within 1.5 eV of the Fermi level the density of states, per eV and atom and averaged over about 0.1 eV, is highest (1.08) at −0.90 eV. Within 1.5 eV of the Fermi level it is lowest (0.20) at +1.15 eV."]}, "run_times": {"this_property": ["Our DFT code, r²SCAN single point with density of states (10 atoms, 250 k-points, 1,458-point k-mesh for the density of states): 17 s on 16 vCPUs (Intel Xeon)."]}}